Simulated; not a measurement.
{"formula": "BiSI", "space_group": "Pnma", "property": "the gap in a hybrid whose share of exact exchange follows the crystal's screening", "method": {"name": "a dielectric-dependent hybrid, starting from the crystal as relaxed in r²SCAN+rVV10", "program": "dft", "run_in": "DD-r²SCANH with spin–orbit coupling", "in_general": "DD-r²SCANH is r²SCAN with a share 1/ε∞ of exact exchange at every range. Elements beyond Ni bring spin–orbit coupling, except beside some lanthanides. Zero-point motion, narrowing wide gaps by up to 1 eV, is omitted. Allowing for both, over 39 solids (Riemelmoser et al., 2026, Nat. Commun. 17, 8323) its mean error was 0.1 eV for gaps under 4.5 eV and 0.4 above. HSE06 rivals it only below 2 eV. The DFT code gives the permittivity and the levels, and our own scripts find the band edges among them.", "caveats": ["This hybrid has no fitted number, but its authors chose r²SCAN as its base by agreement with measured band gaps, and this crystal may have been among those compared."]}, "caution": "Some of these results are doubtful; see the notes after them.", "values": {"band_gap_by_DD-r²SCANH_in_eV": 1.83, "excess_of_the_least_direct_gap_over_the_band_gap_by_DD-r²SCANH_in_eV": 0.03, "electronic_permittivity_by_r²SCAN": 8.65}, "structure": {"cell": {"a": 8.578, "b": 4.174, "c": 10.357}, "sites": [["Bi", "4c", 0.1298, 0.25, 0.1232], ["S", "4c", 0.3409, 0.25, 0.4521], ["I", "4c", 0.5094, 0.25, 0.8287]], "relaxed_in": "r²SCAN+rVV10", "starting_structure": "a measured one from the Crystallography Open Database"}, "notes_on_the_results": {"notes": ["The DFT code calculated the crystal as relaxed in r²SCAN+rVV10, with no atom moved, in the dielectric-dependent hybrid DD-r²SCANH, which here is r²SCAN with 11.6% exact exchange at every range.", "That share is the inverse of the electronic permittivity, which by perturbation theory in r²SCAN is 8.65, the mean of the principal values 6.92, 8.32 and 10.71. One share is a rough description of screening that differs so much by direction.", "Band gap in DD-r²SCANH, with spin–orbit coupling: 1.83 eV, indirect, from a point near k = (0, 0, 0.41) to a point near k = (0.17, 0, 0.33). At their nearest, the two edges' k-points lie 0.13 Å⁻¹ apart. The least direct gap is 1.86 eV, at a point near k = (0, 0, 0.41). Without the coupling the band gap is 2.66 eV. The change that the coupling makes was found on a coarser k-mesh. Here k is in the reciprocal axes of the conventional cell."]}, "run_times": {"this_calculation": ["r²SCAN DFPT permittivity and Born charges with their ground state (12 atoms, 40 k-points, further k-points of its own for the field's response): 77 s on 16 vCPUs (AMD EPYC).", "r²SCAN-based global hybrid single point with band energies, 2 runs (12 atoms): 64 s (12 k-points, bands at 9 k-points) and 3.9 min (32 k-points, bands at 6 k-points) on 16 vCPUs (AMD EPYC).", "r²SCAN+SOC single point with band energies (12 atoms, 16 k-points, with a search for the band edges over many further k-points): 23 s on 16 vCPUs (Intel Xeon).", "r²SCAN-based global hybrid+SOC single point with band energies (12 atoms, 12 k-points, bands at 4 k-points): 3.3 min on 32 vCPUs (AMD EPYC).", "Together these used 3.5 vCPU-hours."]}}